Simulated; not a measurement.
{"formula": "Cs3Tl2AgBr9", "space_group": "P-3m1", "property": "Bader charges", "method": {"name": "r²SCAN+rVV10, with Bader's analysis of the density", "program": "our DFT code", "known_error": "In our tests on over 100 crystals, our DFT code's and VASP's mean charges of an element differed by 0.01 e in the median, and by about 0.3 e at most, in perchlorates, where our DFT code's match a calculation with all the electrons."}, "notes": ["A Bader charge is not an oxidation state: in a salt it's usually smaller, and in an alloy it also counts how the atoms share the space.", "Our own script averages the atoms' charges, and gives any maximum of the density on a bond between two like atoms of a non-metal or metalloid to those atoms.", "Electrons between the atoms, as in an electride, count as an atom's unless the density has a maximum there.", "The values leave out spin–orbit coupling."], "caution": "The crystal's structure or ground state is in some doubt; see the notes after the results.", "structure": {"cell": {"a": 7.89, "c": 9.678}, "sites": [["Cs", "1a", 0, 0, 0], ["Cs", "2d", "1/3", "2/3", 0.3383], ["Tl", "2d", "1/3", "2/3", 0.8223], ["Ag", "1b", 0, 0, 0.5], ["Br", "3e", 0.5, 0, 0], ["Br", "6i", 0.1625, 0.8375, 0.6651]], "relaxed_in": "r²SCAN+rVV10", "starting_structure": "a calculated one from the Alexandria database"}, "values": {"mean_charges_e": {"Cs": 0.87, "Tl": 0.97, "Ag": 0.58, "Br": -0.57}, "mean_basin_volumes_Å3": {"Cs": 40.5, "Tl": 21.2, "Ag": 17.9, "Br": 37.8}}, "ground_state": {"method": "r²SCAN+rVV10", "program": "our DFT code", "energy_above_hull_meV_per_atom": 0, "magnetic_order": "none"}, "notes_on_the_results": {"notes": ["The remaining notes are on the crystal's structure and ground state.", "In our runs, under 1% of the halogen-rich crystals that began from a measured structure were metals without moments. So the real crystal may distort, split its valences or take moments, and have a gap, though HSE06 seldom opened one in such a metal's own structure."]}, "run_times": {"this_property": ["Our DFT code, r²SCAN+rVV10 single point with Bader charges (15 atoms, 240 k-points): 16 s on 16 vCPUs (Intel Xeon)."]}}